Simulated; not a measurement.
{"formula": "V2O5", "space_group": "Pmmn", "property": "core-level binding energy in X-ray photoemission", "of": {"line": "O 1s"}, "method": {"name": "HSE06 without the valence electrons' spin–orbit coupling, with a core electron taken out of one atom in a supercell of 84 atoms, and the valence electrons relaxed (ΔSCF)", "program": "dft", "known_error": "In our tests without moments, this calculation in HSE06 missed 25 measured lines of B to Ti by 0.45 eV on average, mostly on the low side."}, "notes": ["The hole leaves the supercell charged. The DFT code adds 0.39 eV for its periodic images, with the electrons' permittivity of 3.9 to 6.2 that it gives in r²SCAN.", "Counted from the valence band's top, an energy tells as much of that top as of the atom's charge, and a spectrum that is counted from the Fermi level would lie higher.", "The sites of O are numbered as the structure lists them, and a value without a site is the mean over its atoms.", "The energies are the calculation's own, with no measured line to set their scale. In the supercell, the DFT code's search for a lower state of the electrons was off. Satellites, vibrations and surfaces are left out.", "The remaining notes are on the crystal's structure and ground state.", "A real form can lie above another if it is made at high pressure or temperature. DFT can also misrank two forms, as r²SCAN puts rutile above anatase, and hcp Co above bcc.", "In our tests on thirteen oxides of pentavalent V, the gap in r²SCAN was from 13% narrower than the measured one to 30% wider, and more often wider."], "caution": "The crystal's structure or ground state is in some doubt; see the notes after the results.", "values": {"binding_energy_from_the_valence_band_top_eV": 526.58, "binding_energy_from_the_valence_band_top_by_site_eV": {"O1": 526.39, "O2": 526.78, "O3": 526.47}, "counted_from": "the valence band's top"}, "structure": {"origin_choice": 2, "cell": {"a": 3.535, "b": 11.564, "c": 4.222}, "sites": [["V", "4e", 0.25, 0.1018, 0.1118], ["O", "2a", 0.25, 0.25, 1.0064], ["O", "4e", 0.25, 0.1032, 0.4852], ["O", "4e", 0.25, 0.5687, 0.9962]], "relaxed_in": "r²SCAN+rVV10", "starting_structure": "a calculated one from the Materials Project"}, "ground_state": {"method": "r²SCAN+rVV10", "program": "dft", "energy_above_hull_meV_per_atom": 13, "magnetic_order": "none"}, "notes_on_the_results": {"notes": ["The same calculation in plain r²SCAN gives a mean of 527.92 eV. Part of that difference is the core's own, and alike in all of the element's crystals.", "The remaining notes are on the crystal's structure and ground state.", "The crystal's relaxation moved far from the starting structure.", "The crystal lies 13 meV per atom above another structure of this formula, one from our own calculations in space group P4/n."]}, "run_times": {"this_property": ["HSE06 single point (14 atoms, 24 k-points): 10 s on 16 vCPUs (AMD EPYC).", "r²SCAN DFPT permittivity and Born charges with their ground state (14 atoms, 112 k-points, further k-points of its own for the field's response): 16 s on 16 vCPUs (AMD EPYC).", "pydefect, image-charge correction: 2 s on 4 vCPUs (AMD EPYC).", "HSE06 ΔSCF core-level binding energy from a ground state and a spin-polarised core-hole run, 3 runs (84 atoms, 4 k-points): 30 to 39 min each on 32 vCPUs (AMD EPYC), summing to 1.7 h.", "r²SCAN+rVV10 single point (14 atoms, 24 k-points): 5 s on 4 vCPUs (AMD EPYC).", "r²SCAN single point (14 atoms, 24 k-points): 5 s on 4 vCPUs (AMD EPYC).", "r²SCAN ΔSCF core-level binding energy from a ground state and a spin-polarised core-hole run, 3 runs (84 atoms, 4 k-points): 76 to 87 s each on 16 vCPUs (AMD EPYC), summing to 4.0 min.", "Together these used 55 vCPU-hours."]}}